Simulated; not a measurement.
{"formula": "Cs3AcSb2O8", "space_group": "P-3m1", "property": "spin–orbit splittings at the band edges", "method": {"name": "r²SCAN with spin–orbit coupling", "program": "dft", "known_error": "In our tests on 11 semiconductors with no atom heavier than tellurium, r²SCAN's split-off energies were typically 5% under the measured ones (in Carrier and Wei, arXiv:cond-mat/0403409), while its gaps are usually too narrow, and its spin splittings have had only one test against measurement (Sakano et al., arXiv:1205.3005)."}, "notes": ["The bands, and so the gap, were made self-consistent with spin–orbit coupling, with no atom moved.", "The crystal has an inversion, which with time reversal keeps every level twofold, so no band's spins are split.", "The remaining notes are on the crystal's structure and ground state.", "The gap in r²SCAN is typically 20 to 30% too narrow, by our tests."], "values": {"r²SCAN_gap_without_the_coupling_eV": 3.51, "r²SCAN_gap_with_the_coupling_eV": 3.47, "valence_top_at": "Γ", "conduction_bottom_at": "Γ", "valence_spin_splitting_meV": 0, "valence_spin_splitting_coefficient_α_eV_Å": 0, "conduction_spin_splitting_meV": 0, "conduction_spin_splitting_coefficient_α_eV_Å": 0}, "structure": {"cell": {"a": 6.513, "c": 8.468}, "sites": [["Cs", "1a", 0, 0, 0], ["Cs", "2d", "1/3", "2/3", 0.3033], ["Ac", "1b", 0, 0, 0.5], ["Sb", "2d", "1/3", "2/3", 0.7577], ["O", "2d", "1/3", "2/3", 0.9757], ["O", "6i", 0.1781, 0.8219, 0.6719]], "relaxed_in": "r²SCAN", "starting_structure": "a calculated one from the Alexandria database"}, "ground_state": {"method": "r²SCAN", "program": "dft", "energy_above_hull_meV_per_atom": 48, "magnetic_order": "none"}, "notes_on_the_results": {"notes": ["Without the coupling, neither edge is a threefold level that lies clear of the other bands, so no split-off energy is given."]}, "run_times": {"this_property": ["r²SCAN+SOC single point with band energies (14 atoms, 36 k-points, with a search for the band edges over many further k-points): 2.0 min on 16 vCPUs (Intel Xeon)."]}}